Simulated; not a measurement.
{"formula": "K4AuBr2Cl", "space_group": "P2/m", "property": "orbital make-up of the electronic states", "method": {"name": "r²SCAN+rVV10, with Löwdin's projections of the states", "program": "our DFT code", "known_error": "In our tests on 61 crystals, our DFT code and VASP agreed within 0.05 eV on a centre and 1 point on a share nine times in ten, but another choice of orbitals often changes a share by 10 to 60% of itself, and typically moves a centre by 0.1 eV, or by 0.3 for an early metal's d and 0.7 for a metal's p."}, "notes": ["Our DFT code projects the states on free atoms' orbitals, made orthogonal by Löwdin's method, and our own script averages over energy, so counts and shares are approximate.", "A shell's centre is the mean energy of the middle 80% of its filled states, over all its element's atoms, and its marks are the means around their 10% and 90% points. Its count includes its share of the bonds, so a formally empty shell has one too.", "Energies are from the valence-band top, and states are counted down to −12 eV, or −17 for K 3p, Br 4p and Cl 3p. A shell may have gaps between its marks, so its centre is a mean and needn't be a level. Weight in a distant band can pull a mark far out, and the centre too.", "The shares of the highest filled and the lowest empty state are means over any states that are degenerate with them. Those within 0.3 eV can differ, since a flatter band nearby can outweigh that state.", "These states are calculated without spin–orbit coupling, which would split Au 5d and Br 4p.", "The remaining notes are on the crystal's structure and ground state.", "In our tests on compounds of Rh, Ir, Pd, Pt or Au with oxygen or a halogen, the gap in r²SCAN+rVV10 was typically 30 to 50% narrower than HSE06's, which may itself be too wide.", "With spin–orbit coupling a gap in r²SCAN+rVV10 is usually too narrow, so it needn't be nearer the real one than the gap without."], "caution": "Some of these results are doubtful; see the notes after them.", "structure": {"cell": {"a": 7.923, "b": 4.563, "c": 7.964, "beta": 109.3}, "sites": [["K", "2m", 0.2427, 0, 0.7407], ["K", "2n", 0.2482, 0.5, 0.257], ["Au", "1a", 0, 0, 0], ["Br", "1e", 0.5, 0.5, 0], ["Br", "1g", 0.5, 0, 0.5], ["Cl", "1f", 0, 0.5, 0.5]], "relaxed_in": "r²SCAN+rVV10", "starting_structure": "a calculated one from the Alexandria database"}, "values": {"filled_shells": {"K 3p": {"electrons_per_atom": 6.0, "centre_eV": -12.41, "lower_mark_eV": -12.5, "upper_mark_eV": -12.3}, "Au 5d": {"electrons_per_atom": 9.9, "centre_eV": -1.14, "lower_mark_eV": -1.3, "upper_mark_eV": -1.0}, "Br 4p": {"electrons_per_atom": 5.8, "centre_eV": -1.51, "lower_mark_eV": -2.0, "upper_mark_eV": -1.1}, "Cl 3p": {"electrons_per_atom": 5.8, "centre_eV": -1.9, "lower_mark_eV": -2.1, "upper_mark_eV": -1.5}}, "shares_within_0.3_eV_of_the_valence_band_top_percent": {"Br 4p": 6, "Au 5d": 2, "Cl 3p": 1, "the rest": 91}, "shares_within_0.3_eV_of_the_conduction_band_bottom_percent": {"Br 4p": 2, "Cl 3p": 1, "the rest": 97}, "shares_of_the_highest_filled_state_percent": {"Br 4p": 4, "Au 5d": 3, "Cl 3p": 1, "the rest": 92}, "shares_of_the_lowest_empty_state_percent": {"Br 4p": 3, "the rest": 97}}, "ground_state": {"method": "r²SCAN+rVV10", "program": "our DFT code", "energy_above_hull_meV_per_atom": 43, "magnetic_order": "none"}, "notes_on_the_results": {"notes": ["The highest energy at which K 3p holds most of the states is −12.14 eV, and the next band begins 9.85 eV above that.", "The rest of the states lies in shells that aren't named, such as most elements' outer s, or in no orbital, as between the atoms. At the valence-band top and conduction-band bottom it is so large that the named shells are a poor description. Most metals' empty p shells aren't projected on, so their neighbours' counts and shares take in part of that weight."]}, "run_times": {"this_property": ["Our DFT code, r²SCAN+rVV10 single point with density of states (8 atoms, 96 k-points, 768-point k-mesh for the density of states): 32 s on 16 vCPUs (Intel Xeon)."]}}